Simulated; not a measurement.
{"formula": "LiYF4", "space_group": "I4_1/a", "property": "the gap in a hybrid whose share of exact exchange follows the crystal's screening", "method": {"name": "a dielectric-dependent hybrid, starting from the crystal as relaxed in r²SCAN", "program": "dft", "run_in": "DD-r²SCANH with spin–orbit coupling", "in_general": "DD-r²SCANH is r²SCAN with a share 1/ε∞ of exact exchange at every range. Elements beyond Ni bring spin–orbit coupling, except beside some lanthanides. Zero-point motion, narrowing wide gaps by up to 1 eV, is omitted. Allowing for both, over 39 solids (Riemelmoser et al., 2026, Nat. Commun. 17, 8323) its mean error was 0.1 eV for gaps under 4.5 eV and 0.4 above. HSE06 rivals it only below 2 eV. The DFT code gives the permittivity and the levels, and our own scripts find the band edges among them.", "caveats": ["This hybrid has no fitted number, but its authors chose r²SCAN as its base by agreement with measured band gaps, and this crystal may have been among those compared."]}, "notes": ["The DFT code calculated the crystal as relaxed in r²SCAN, with no atom moved, in the dielectric-dependent hybrid DD-r²SCANH, which here is r²SCAN with 44.5% exact exchange at every range."], "structure": {"origin_choice": 2, "cell": {"a": 5.158, "c": 10.728}, "sites": [["Li", "4a", 0, 0.25, 0.125], ["Y", "4b", 0, 0.25, 0.625], ["F", "16f", 0.1636, 0.0306, 0.7941]], "relaxed_in": "r²SCAN", "starting_structure": "a measured one from the Crystallography Open Database"}, "values": {"band_gap_by_DD-r²SCANH_in_eV": 13.65, "excess_of_the_least_direct_gap_over_the_band_gap_by_DD-r²SCANH_in_eV": 0, "electronic_permittivity_by_r²SCAN": 2.24}, "notes_on_the_results": {"notes": ["That share is the inverse of the electronic permittivity, which by perturbation theory in r²SCAN is 2.24, the mean of the principal values 2.22, 2.22 and 2.30.", "Band gap in DD-r²SCANH, with spin–orbit coupling: 13.65 eV, direct, at Γ. Without the coupling the band gap is 13.66 eV.", "DD-r²SCANH tends to overestimate gaps over 10 eV. In four solids to which it gives 13 to 23 eV, it lies 0.2 to 1.7 eV above the measured gaps, or 0.2 to 1.5 with zero-point motion allowed for (Riemelmoser et al., 2026, Nat. Commun. 17, 8323)."]}, "run_times": {"this_calculation": ["r²SCAN DFPT permittivity and Born charges with their ground state (12 atoms, 75 k-points): 15 s on 16 vCPUs (AMD EPYC).", "r²SCAN-based global hybrid single point with band energies (12 atoms, 32 k-points, bands at 5 k-points): 20 s on 16 vCPUs (AMD EPYC).", "r²SCAN+SOC single point with band energies (12 atoms, 4×4×4 k-mesh, with a search for the band edges over many further k-points): 54 s on 16 vCPUs (AMD EPYC).", "r²SCAN-based global hybrid+SOC single point (12 atoms, 32 k-points): 32 s on 16 vCPUs (AMD EPYC).", "Together these used 32 vCPU-minutes."]}}